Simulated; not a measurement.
{"formula": "Cs3HI2", "space_group": "P-3m1", "property": "electric field gradients and quadrupole couplings", "method": {"name": "r²SCAN+rVV10", "program": "dft", "known_error": "In our tests on 74 crystals, 83 quadrupole couplings of various elements lay typically 10% from the measured ones, and within 25% four times in five, though small ones can be far off."}, "notes": ["The gradients are for atoms at rest. Vzz is the tensor's principal value of largest size. A coupling is the size of eQVzz/h, for the isotope's tabulated quadrupole moment Q (Stone, IAEA, INDC(NDS)-0833, 2021). A site's number counts its element's sites in the structure's order.", "Spin–orbit coupling is left out, which can move the gradients at and beside I. In our tests it moved some heavy elements' by next to nothing, and Bi's in Bi₂Se₃ by over half.", "Our tests had no ²H.", "The remaining notes are on the crystal's structure and ground state.", "The gap in r²SCAN+rVV10 is typically 20 to 30% too narrow, by our tests."], "values": {"sites": {"Cs1": {"Vzz_1e21_V_per_m2": -4.0, "asymmetry": 0.0, "isotope": "133Cs", "quadrupole_coupling_size_MHz": 0.332, "highest_NQR_line_MHz": 0.071}, "Cs2": {"Vzz_1e21_V_per_m2": 3.07, "asymmetry": 0.0, "isotope": "133Cs", "quadrupole_coupling_size_MHz": 0.254, "highest_NQR_line_MHz": 0.054}, "H": {"Vzz_1e21_V_per_m2": -0.032, "asymmetry": 0.0, "isotope": "2H", "quadrupole_coupling_size_MHz": 0.0022, "highest_NQR_line_MHz": 0.0017}, "I": {"Vzz_1e21_V_per_m2": 3.53, "asymmetry": 0.0, "Vzz_axis": "along c", "isotope": "127I", "quadrupole_coupling_size_MHz": 58.7, "highest_NQR_line_MHz": 17.6}}}, "structure": {"cell": {"a": 5.091, "c": 12.652}, "sites": [["Cs", "1a", 0, 0, 0], ["Cs", "2d", "1/3", "2/3", 0.378], ["H", "1b", 0, 0, 0.5], ["I", "2d", "1/3", "2/3", 0.8105]], "relaxed_in": "r²SCAN+rVV10", "starting_structure": "a calculated one from the Open Quantum Materials Database"}, "ground_state": {"method": "r²SCAN+rVV10", "program": "dft", "energy_above_hull_meV_per_atom": 58, "magnetic_order": "none"}, "notes_on_the_results": {"notes": ["By Löwdin's projections, I's p orbital along the axis of Vzz holds 1.77 electrons, and the two across it 1.80 each on average. These counts move charge from anions to cations, so they compare only between sites with like neighbours, and to about 0.03 electron. In our tests an imbalance of under 0.2 electron followed the gradient poorly."]}, "run_times": {"this_property": ["r²SCAN+rVV10 single point with electric field gradients (6 atoms, 144 k-points): 24 s on 4 vCPUs (Intel Xeon).", "r²SCAN+rVV10 single point (6 atoms, 144 k-points): 24 s on 4 vCPUs (Intel Xeon).", "Together these used 3.2 vCPU-minutes."]}}